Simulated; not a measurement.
{"formula": "W2Rh3Pt3", "space_group": "Pm", "property": "relaxed structure and formation energy", "method": {"name": "r²SCAN", "program": "dft", "known_error": "On alloys and other crystals with few anions or none in our tests, it missed measured formation enthalpies by 0.05 eV per atom and volumes by 1.5% on average. Its competing phases and elements may have used any of our builds. Put on one zero, their energies agreed within 0.13 meV per atom in nine of ten, but about one magnetic run in fifty ended in another state."}, "notes": ["A learned potential took the relaxation's first steps, and DFT finished it. No distortion of lower symmetry was looked for, except any that an order of spins or orbitals brings, so the crystal may be unstable against one.", "The values with spin–orbit coupling rest on a further run, with no atom moved. All the others leave it out.", "The hull is built from a list of measured and predicted phases of these elements, in the same method. Most of those were relaxed by a learned potential and then loosely by DFT, which in a few left the potential's cell as it was.", "In our tests the cohesive energies of 22 transition metals missed by 0.4 eV per atom on average, and a compound carries its elements' errors in proportion.", "The states at the Fermi level are averaged over about 0.1 eV.", "A label such as W1 counts that element's sites, in the structure's order.", "The formation energy is relative to bcc W, fcc Rh and fcc Pt.", "Our list of phases has no other structure of this formula, so none was compared."], "values": {"formation_energy_eV_per_atom": -0.258, "energy_above_hull_meV_per_atom": 37, "cohesive_energy_eV_per_atom": 6.42, "band_gap_eV": 0.0, "states_at_fermi_level_per_eV_per_atom": 0.98, "unenhanced_sommerfeld_coefficient_mJ_per_K2_per_mol_of_atoms": 2.31, "density_g_per_cm3": 17.88, "volume_Å3_per_atom": 14.65, "magnetic_order": "none", "formation_energy_with_spin_orbit_eV_per_atom": -0.25, "band_gap_with_spin_orbit_eV": 0.0, "states_at_fermi_level_with_spin_orbit_per_eV_per_atom": 0.94, "dimensions_of_bonding": 3, "is_polar": true, "nearest_neighbours_Å": {"Rh–Pt": 2.69, "W–Rh": 2.69, "Pt–Pt": 2.71}, "neighbours": {"W1 and W2": "6 Rh at 2.69 to 2.81 Å and 6 Pt at 2.72 to 2.81 Å [anticuboctahedron]", "Rh1": "4 W (1 at 2.71, 2 at 2.72 and 1 at 2.81 Å), 4 Pt (1 at 2.72, 2 at 2.74 and 1 at 2.77 Å) and 4 Rh (1 at 2.73, 2 at 2.74 and 1 at 2.82 Å) [anticuboctahedron]", "Rh2 and Rh3": "6 Pt at 2.69 to 2.83 Å, 4 W at 2.69 to 2.79 Å and 2 Rh at 2.73 to 2.82 Å [anticuboctahedron]", "Pt1": "6 Rh at 2.69 to 2.82 Å, 4 W (1 at 2.73, 2 at 2.74 and 1 at 2.81 Å) and 2 Pt at 2.76 Å [anticuboctahedron]", "Pt2": "4 Pt (1 at 2.71, 2 at 2.76 and 1 at 2.78 Å), 4 Rh (1 at 2.72, 2 at 2.76 and 1 at 2.83 Å) and 4 W (2 at 2.72, 1 at 2.73 and 1 at 2.79 Å) [anticuboctahedron]", "Pt3": "2 Pt at 2.71 and 2.78 Å, 6 Rh (3 at 2.74, 2 at 2.75 and 1 at 2.78 Å) and 4 W (2 at 2.75, 1 at 2.77 and 1 at 2.78 Å) [anticuboctahedron]"}, "shortest_distances_of_other_pairs_Å": {"W–W": 3.81}, "lowest_mixture_of_other_formulas": [{"formula": "WRhPt2", "space_group": "Pmmn", "share_of_atoms": 0.75, "formation_energy_eV_per_atom": -0.3, "structure_is_from": "Alexandria"}, {"formula": "WRh3", "space_group": "P6_3/mmc", "share_of_atoms": 0.25, "formation_energy_eV_per_atom": -0.28, "structure_is_from": "the Materials Project"}], "energy_above_that_mixture_meV_per_atom": 37}, "structure": {"cell": {"a": 5.486, "b": 4.447, "c": 5.518, "beta": 119.49}, "sites": [["W", "1a", 0, 0, 0], ["W", "1b", 0.3309, 0.5, 0.6811], ["Rh", "1a", 0.004, 0, 0.5106], ["Rh", "1a", 0.4984, 0, 1], ["Rh", "1b", 0.8405, 0.5, 0.6824], ["Pt", "1a", 0.5011, 0, 0.5131], ["Pt", "1b", 0.3295, 0.5, 0.1742], ["Pt", "1b", 0.8371, 0.5, 0.1776]], "relaxed_in": "r²SCAN", "before_relaxation": {"source": "a calculated one from the Open Quantum Materials Database", "space_group": "Pm", "cell": {"a": 5.526, "b": 4.466, "c": 5.546, "beta": 119.62}, "sites": [["W", "1a", 0, 0, 0], ["W", "1b", 0.3314, 0.5, 0.6777], ["Rh", "1a", 0.0045, 0, 0.5092], ["Rh", "1a", 0.4997, 0, 0.9991], ["Rh", "1b", 0.8399, 0.5, 0.6787], ["Pt", "1a", 0.5014, 0, 0.5116], ["Pt", "1b", 0.3289, 0.5, 0.1708], ["Pt", "1b", 0.8375, 0.5, 0.1753]]}}, "notes_on_the_results": {"notes": ["No lower state came from starting with parallel or opposed spins."]}, "run_times": {"relaxation_and_ground_state": ["The learned potential PET-MAD, first guess at the structure, which DFT may not use (8 atoms): 37 s on 4 vCPUs (AMD EPYC).", "r²SCAN single point, 17 runs (8 atoms): from 16 s (256 k-points, light settings) to 37 s (256 k-points, spin-polarised, light settings) on 4 vCPUs (AMD EPYC), summing to 8.8 min.", "r²SCAN single point, 3 runs: from 17 s (8 atoms, 756 k-points) to 24 s (16 atoms, 128 k-points, spin-polarised, light settings) on 16 vCPUs (AMD EPYC), summing to 65 s.", "r²SCAN relaxation (8 atoms, 320 k-points, 5 steps): 17 s on 16 vCPUs (AMD EPYC).", "r²SCAN single point with band energies (8 atoms, 392 k-points, bands at 514 k-points): 22 s on 16 vCPUs (AMD EPYC).", "r²SCAN single point with density of states (8 atoms, 189 k-points, 1,512-point k-mesh for the density of states): 17 s on 16 vCPUs (AMD EPYC).", "r²SCAN+SOC single point with density of states (8 atoms, 189 k-points, 1,512-point k-mesh for the density of states): 58 s on 16 vCPUs (AMD EPYC).", "Together these used 85 vCPU-minutes."]}}